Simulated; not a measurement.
{"formula": "Fe4Rh5Pd2", "space_group": "C2/m", "property": "electric field gradients and quadrupole couplings", "method": {"name": "r²SCAN", "program": "our DFT code", "known_error": "In our tests on 74 crystals, none a known magnet or with a U, 83 quadrupole couplings lay typically 10% from the measured ones, but small ones can be far off, and in four salts with nearly degenerate d orbitals Fe's Mössbauer splittings were mostly 1.6 to 3 times too large."}, "notes": ["The gradients are for atoms at rest. Vzz is the tensor's principal value of largest size. A coupling is the size of eQVzz/h, for the isotope's tabulated quadrupole moment Q (Stone, IAEA, INDC(NDS)-0833, 2021). A site's number counts its element's sites in the structure's order.", "The gradient at Pd is what is left of large parts that cancel. In our repeats of gradients over 0.3 × 10²¹ V/m² that passed our other checks, our DFT code's and VASP's sizes differed by over a quarter at 3 of 36 sites of Pd and 12 of 55 of Pt.", "The gradients are those of the magnetic state, whose order, uneven filling of the orbitals or slight distortion can give a site a gradient or an asymmetry that the structure's symmetry forbids. Where it makes a site's atoms differ, the largest is given. An NQR line leaves out the hyperfine field of that order, which would split it.", "The remaining notes are on the crystal's structure and ground state.", "r²SCAN puts the magnetic metals Cr, Fe and Co too low in energy beside many of their compounds, so one that has been made can seem unstable, most of all where that element is among its competing phases.", "r²SCAN can give a metal moments that are too large, or that the real one lacks, and can choose the wrong order."], "caution": "Some of these results are doubtful; see the notes after them.", "structure": {"cell": {"a": 14.025, "b": 4.157, "c": 5.22, "beta": 93.16}, "sites": [["Fe", "4i", 0.1816, 0, 0.9224], ["Fe", "4i", 0.4614, 0, 0.2699], ["Rh", "2a", 0, 0, 0], ["Rh", "4i", 0.2804, 0, 0.3415], ["Rh", "4i", 0.3615, 0, 0.839], ["Pd", "4i", 0.0949, 0, 0.4817]], "relaxed_in": "r²SCAN", "starting_structure": "a calculated one from the Alexandria database"}, "values": {"sites": {"Fe1": {"Vzz_1e21_V_per_m2": 1.68, "asymmetry": 0.84}, "Fe2": {"Vzz_1e21_V_per_m2": 2.23, "asymmetry": 0.41}, "Rh1": {"Vzz_1e21_V_per_m2": 3.89, "asymmetry": 0.72}, "Rh2": {"Vzz_1e21_V_per_m2": 2.89, "asymmetry": 0.29}, "Rh3": {"Vzz_1e21_V_per_m2": -2.65, "asymmetry": 0.08}, "Pd": {"Vzz_1e21_V_per_m2": -2.49, "asymmetry": 0.18, "Vzz_axis": "along a (towards a neighbouring Pd)", "isotope": "105Pd", "quadrupole_coupling_size_MHz": 39.7, "highest_NQR_line_MHz": 11.8}}}, "ground_state": {"method": "r²SCAN", "program": "our DFT code", "energy_above_hull_meV_per_atom": 85, "magnetic_order": "ferromagnetic"}, "notes_on_the_results": {"notes": ["By Löwdin's projections, Pd's d orbitals hold 9.31 electrons, and dxy + dx²−y² − (dxz + dyz)/2 − dz² is −0.03, with z along the axis of Vzz. These counts move charge from anions to cations, so they compare only between sites with like neighbours, and to about 0.03 electron. A positive imbalance makes Vzz more positive, but uneven p orbitals, which aren't counted, often outweigh it.", "At Fe1, Fe2, Rh1, Rh2 and Rh3, a coarser mesh of k-points may change the gradient by up to a quarter, or by 0.04 × 10²¹ V/m² where it is small.", "Where the asymmetry is near 1, Vzz's sign and axis say little.", "The remaining notes are on the crystal's structure and ground state.", "The ground state leaves out spin–orbit coupling, which is strong on Rh, and can change or remove the moments, and with them the order and any gap."]}, "run_times": {"this_property": ["Our DFT code, r²SCAN single point with electric field gradients, 2 runs (11 atoms, spin-polarised): 96 s (648 k-points) and 3.4 min (1,296 k-points) on 16 vCPUs (Intel Xeon).", "Our DFT code, r²SCAN single point (11 atoms, 648 k-points, spin-polarised): 91 s on 16 vCPUs (Intel Xeon).", "Together these used 1.7 vCPU-hours."]}}